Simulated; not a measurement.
{"material": "amorphous Ti₃₃Bi₃₁Ta₂₄La₁₂ oxide", "family": "optical oxide films and glasses", "design": {"base": "Ti", "second": "Ta", "second_percent": 24, "third": "Bi", "third_percent": 31, "fourth": "La", "fourth_percent": 12}, "nominal_atomic_percent": {"Bi": 10.67, "La": 4.13, "O": 65.58, "Ta": 8.26, "Ti": 11.36}, "method": "One cell of this glass, which learned potentials quenched from the melt and DFT then relaxed. One cell's values scatter about the glass's. Springs kept the hot anions from pairing. So fast a quench leaves more disorder than a real glass has, and the composition may really crystallise or unmix. VASP then calculated the cells in r²SCAN+rVV10 at one k-point, without spin. A cell counts as relaxed if no force is over 0.15 eV/Å. A learned potential proposes how the ions follow a strain or a field, and directions in which it slides are pinned. That can leave one cell's modulus a fifth too high. The moduli are Voigt's averages, an upper bound. Neighbours are counted within 1.32 times the cation's usual distance to its three nearest anions, and their means are over the cations. The mean bond length averages each kind of bond's median. The formation energy is from the elements' crystals and molecules, whose runs had their own cutoff and k-meshes, with no correction. ε∞ and the Born charges are plain r²SCAN's. ε∞ and the Born charges are from our DFT code, by perturbation theory on a 3×3×3 mesh, and the ions' part of κ from its r²SCAN+rVV10 forces at one k-point. For the charges and the ions' part, our DFT code first relaxed each cell's atoms and volume again, in r²SCAN+rVV10. ε∞, the other values and any relaxed structure shown are of the cells as VASP had relaxed them. The spectrum is VASP's r²SCAN+U, with a U of 3 eV on La's 4f shell, in Dudarev's form. It is of independent electrons on a 2×2×2 mesh, with the empty bands raised by HSE06's shift from r²SCAN+U's levels. Tauc's line is fitted where α is 30,000 to 200,000 per cm, and no gap is given where it ends well below the cells' lowest transitions. The index is at 633 nm, from our DFT code's ε∞, with that spectrum's dispersion.", "check_against_measurements": {"summary": "Against measurements on dense films and bulk glasses of oxides and oxynitrides, this method's mean error, and its root-mean-square error in a change, were: density 1% low and 5% (45 cases); Young's modulus 18% low and 21% (29 cases); index 1% high and 3% (34 cases); dielectric constant κ 3% low and 37% (76 cases); Tauc gap 13% low and 23% (31 cases, and 1 with no value). Over amorphous materials of all sorts, they were 1% high and 2% for 50 bond lengths, and 1% high and 13% for 53 coordination numbers. No formation energy or thermal conductivity was compared. Those cases had ε∞, the Born charges and the forces from VASP, so the index and κ with our DFT code's haven't been compared with measurements. Those cases had no U on La, so the Tauc gap and the index with it haven't been compared with measurements.", "properties": {"density": {"bar": "met", "least_change_taken_as_resolved": "12%"}, "Young's modulus": {"bar": "missed, with an error in a change of 21% (23% among films), against a bar of 11% and 64% for predicting no change", "least_change_taken_as_resolved": "26%"}, "refractive index": {"bar": "missed, with an error in a change of 4.1% among films, against a bar of 3.5% and 19% for predicting no change", "least_change_taken_as_resolved": "7%"}, "dielectric constant κ": {"bar": "missed, with an error in a change of 37% (45% among films), against a bar of 15% and 90% for predicting no change", "least_change_taken_as_resolved": "57%"}, "Tauc gap": {"bar": "missed, with an error in a change of 23%, against a bar of 9% and 39% for predicting no change", "least_change_taken_as_resolved": "26%"}, "mean bond length": {"bar": "missed, with an error in a change of 2.7% among films, against a bar of 2% and 22% for predicting no change", "least_change_taken_as_resolved": "4%"}, "mean coordination number": {"bar": "missed, with an error in a change of 13% (15% among films), against a bar of 10% and 69% for predicting no change", "least_change_taken_as_resolved": "17%"}}}, "atoms_in_the_cell": {"Bi": 11, "La": 4, "O": 67, "Ta": 9, "Ti": 11}, "density_g_per_cm3": 7.262, "youngs_modulus_gpa": 96.388, "mean_coordination": 6.029, "mean_bond_length_angstrom": 2.155, "formation_energy_ev_per_atom": -2.797, "static_dielectric_constant": 30.316, "refractive_index": 2.338, "tauc_gap_ev": 3.953, "bulk_modulus_gpa": 78.092, "shear_modulus_gpa": 37.236, "electronic_dielectric_constant": 5.177, "hse06_gap_between_levels_at_gamma_ev": 3.864, "failures": [], "structure_from_the_learned_potential": {"cubic_cell_side_angstrom": 11.249, "positions_angstrom": {"Bi": [[9.769, 2.216, 8.718], [0.712, 4.621, 10.672], [0.343, 8.363, 0.672], [6.362, 4.418, 2.392], [4.825, 6.187, 6.083], [1.644, 1.117, 2.64], [9.799, 4.937, 6.351], [1.154, 7.743, 4.432], [3.679, 10.474, 11.203], [2.616, 1.919, 8.348], [1.566, 3.89, 5.257]], "La": [[9.849, 5.68, 2.57], [4.158, 9.658, 7.474], [5.603, 0.884, 2.453], [9.469, 10.055, 3.098]], "O": [[8.733, 6.186, 4.701], [6.611, 7.606, 6.292], [2.004, 3.178, 3.15], [10.816, 4.367, 4.557], [9.271, 0.381, 7.871], [0.943, 5.621, 1.618], [7.964, 1.102, 1.47], [2.734, 3.886, 0.599], [8.659, 8.334, 7.888], [6.185, 5.768, 7.855], [5.863, 0.122, 0.103], [5.518, 8.238, 8.999], [0.203, 1.792, 0.947], [9.507, 1.059, 10.892], [5.975, 2.739, 3.815], [10.174, 1.657, 3.19], [6.223, 4.877, 5.211], [10.555, 2.864, 6.769], [7.733, 6.942, 10.052], [6.681, 10.496, 7.384], [5.781, 7.293, 3.655], [9.781, 7.232, 0.396], [4.519, 3.145, 9.599], [5.988, 7.593, 0.929], [0.483, 1.131, 5.344], [0.444, 1.432, 9.342], [2.902, 8.182, 3.303], [6.247, 3.051, 7.458], [0.517, 9.925, 4.205], [4.794, 5.765, 10.049], [2.229, 11.208, 7.327], [3.351, 0.267, 3.991], [3.465, 1.303, 1.457], [8.263, 7.761, 2.669], [2.223, 5.55, 4.121], [7.15, 10.857, 3.579], [7.88, 9.664, 0.958], [10.93, 10.025, 9.713], [1.585, 3.983, 8.79], [3.145, 9.224, 9.5], [11.079, 7.869, 2.715], [8.423, 3.527, 2.494], [5.289, 9.893, 5.2], [3.329, 7.125, 7.867], [2.572, 9.331, 5.623], [1.605, 10.627, 0.566], [4.037, 5.768, 2.163], [9.795, 3.903, 0.412], [9.022, 0.335, 5.237], [1.979, 6.36, 9.824], [7.272, 1.308, 9.492], [10.51, 10.228, 1.048], [5.483, 3.019, 1.031], [4.655, 9.65, 2.427], [8.229, 10.024, 9.732], [10.98, 9.765, 6.937], [3.407, 4.636, 6.955], [0.785, 5.662, 6.691], [7.404, 4.184, 9.876], [8.322, 9.064, 5.061], [8.479, 3.147, 5.38], [4.624, 0.685, 8.222], [2.932, 1.2, 10.298], [10.133, 5.258, 9.457], [7.921, 5.701, 1.068], [6.567, 1.189, 5.862], [3.481, 7.907, 0.457]], "Ta": [[7.868, 7.768, 0.77], [7.695, 0.018, 11.004], [9.471, 2.287, 1.481], [6.35, 1.118, 7.887], [4.551, 7.636, 2.173], [0.159, 0.242, 10.893], [7.144, 10.576, 5.412], [3.712, 7.305, 9.858], [0.994, 10.649, 5.976]], "Ti": [[5.777, 4.423, 9.112], [9.586, 9.882, 8.389], [8.693, 5.292, 10.537], [7.465, 7.452, 4.611], [6.682, 3.149, 5.484], [3.913, 2.645, 0.099], [9.94, 1.832, 5.089], [2.401, 4.857, 2.312], [2.128, 5.544, 7.922], [7.05, 7.522, 8.327], [3.775, 9.827, 4.117]]}}, "structure_relaxed_by_dft": {"cubic_cell_side_angstrom": 11.162, "positions_angstrom": {"Bi": [[9.385, 1.969, 8.52], [0.682, 4.722, 10.654], [0.553, 8.426, 0.997], [6.566, 4.496, 2.529], [4.994, 6.3, 5.99], [1.581, 1.196, 2.595], [9.964, 4.949, 6.713], [1.229, 7.58, 4.633], [3.605, 10.579, 10.973], [2.244, 1.902, 8.292], [1.781, 3.765, 5.2]], "La": [[9.846, 5.746, 2.598], [3.632, 9.559, 7.416], [5.622, 0.855, 2.449], [9.35, 10.253, 3.142]], "O": [[8.833, 6.128, 4.747], [6.527, 7.957, 6.219], [2.417, 3.309, 3.132], [10.934, 4.061, 4.475], [9.152, 11.074, 7.837], [0.927, 5.737, 1.681], [7.99, 0.94, 1.519], [2.583, 4.076, 0.544], [8.683, 8.188, 7.856], [6.144, 6.015, 7.816], [5.933, 0.04, 0.229], [5.219, 8.194, 9.159], [0.131, 1.892, 0.742], [9.38, 0.823, 10.633], [6.145, 2.665, 3.835], [10.153, 1.622, 3.057], [6.326, 4.756, 5.333], [10.725, 2.888, 6.809], [7.612, 6.754, 9.851], [6.257, 10.176, 7.559], [5.827, 7.216, 3.739], [9.84, 7.396, 0.448], [4.364, 2.898, 9.611], [6.076, 7.519, 0.988], [0.984, 1.631, 4.899], [0.155, 1.516, 9.141], [2.895, 8.1, 3.28], [5.873, 2.831, 7.34], [0.748, 10.419, 3.729], [4.397, 5.574, 9.826], [1.873, 0.126, 7.041], [3.413, 0.43, 3.673], [3.611, 1.458, 1.037], [8.231, 7.555, 2.668], [2.208, 5.659, 4.137], [7.053, 10.83, 3.905], [7.947, 9.561, 1.261], [10.991, 9.879, 9.568], [1.602, 4.019, 8.881], [2.72, 9.089, 9.508], [10.993, 7.971, 3.011], [8.604, 3.578, 2.41], [4.922, 9.776, 5.205], [3.19, 7.183, 7.744], [2.325, 9.436, 5.418], [1.7, 10.553, 0.857], [4.169, 5.705, 2.21], [9.265, 3.502, 11.049], [10.021, 0.435, 5.387], [1.789, 6.417, 9.753], [7.167, 0.967, 9.381], [10.505, 10.276, 1.028], [5.646, 3.22, 1.121], [4.698, 9.588, 2.442], [7.694, 9.184, 10.064], [11.026, 9.4, 6.543], [3.759, 4.632, 7.309], [0.924, 5.639, 6.718], [6.913, 4.083, 9.514], [8.393, 9.059, 5.058], [8.514, 2.978, 5.496], [4.255, 0.492, 8.432], [2.129, 0.723, 10.056], [9.717, 5.001, 8.973], [7.998, 5.66, 0.85], [6.69, 0.89, 6.094], [3.502, 7.807, 0.554]], "Ta": [[7.94, 7.747, 0.458], [7.691, 10.879, 10.987], [9.395, 2.201, 1.291], [5.995, 0.958, 7.966], [4.666, 7.617, 2.213], [0.268, 0.207, 10.717], [6.784, 10.065, 5.616], [3.602, 7.377, 9.87], [0.704, 10.881, 5.583]], "Ti": [[5.265, 4.412, 8.697], [9.937, 9.519, 8.033], [8.306, 4.952, 10.197], [7.686, 7.429, 4.406], [6.704, 2.981, 5.538], [4.064, 3.015, 0.229], [10.163, 2.233, 4.898], [2.469, 4.987, 2.345], [2.252, 5.546, 7.987], [6.944, 7.758, 8.378], [3.549, 9.841, 3.959]]}}, "run_times": ["r²SCAN response to a field in our DFT code, 8 runs (96 to 102 atoms): 37 to 52 s each on one H100.", "r²SCAN+rVV10 relaxation in our DFT code, 4 runs (96 to 102 atoms): 82 to 164 s each on 8 vCPUs (AMD EPYC).", "r²SCAN+rVV10 force constants in our DFT code, along moves proposed by the learned potential PET-MAD-S 1.6, 4 runs (96 to 102 atoms): 156 to 355 s each on 8 vCPUs (AMD EPYC, Intel Xeon)."]}